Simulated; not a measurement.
{"material": "amorphous Al₅₆Hf₂₉La₁₅ oxynitride with 13% N", "nominal_atomic_percent": {"Al": 22.01, "Hf": 11.4, "La": 5.89, "N": 7.89, "O": 52.81}, "how_its_cells_were_made": "The learned potential PET-MAD-S 1.6 cooled 6 melts of about 100 atoms (starting temperature 4100 to 4400 K) at 90 to 98 K/ps, with its pressure corrected to DFT's, to 45% of their starting temperature, and then to 300 K in a few ps. VASP, in r²SCAN+rVV10 without spin, then relaxed each glass's atoms and volume at 0 K. Springs kept the hot anions from pairing. So fast a quench leaves more disorder than a real glass has, and the composition may really crystallise or unmix.", "cell": "Number 1 of 6. One cell's values scatter about the glass's.", "atoms_in_the_cell": {"Al": 22, "Hf": 11, "La": 6, "N": 8, "O": 52}, "structure": {"method": "A learned potential's quench, last relaxed in r²SCAN+rVV10 by our DFT code.", "cubic_cell_side_angstrom": 10.578, "positions_angstrom": {"Al": [[0.24, 8.77, 9.8], [7.29, 8.37, 10.08], [8.14, 6.64, 4.57], [7.86, 3.56, 3.74], [6.03, 0.54, 10.28], [8.9, 0.31, 8.72], [1.95, 1.9, 6.49], [3.47, 8.52, 5.67], [5.13, 0.36, 6.8], [1.16, 9.0, 2.16], [10.19, 5.46, 2.65], [1.17, 7.1, 4.69], [1.14, 3.14, 1.0], [2.96, 0.63, 0.79], [10.21, 3.07, 8.53], [0.37, 4.69, 6.14], [6.34, 7.96, 6.58], [1.27, 0.52, 8.8], [8.71, 8.59, 2.82], [2.96, 0.56, 3.83], [9.07, 10.32, 0.76], [0.9, 10.11, 5.5]], "Hf": [[9.92, 5.98, 9.75], [5.13, 2.4, 4.63], [7.96, 0.22, 5.51], [4.76, 2.82, 1.58], [5.42, 6.15, 8.9], [4.24, 5.68, 5.75], [2.04, 3.6, 3.83], [9.85, 1.14, 3.17], [2.21, 6.63, 8.1], [4.33, 9.27, 9.06], [9.73, 8.02, 7.22]], "La": [[6.21, 5.9, 1.98], [2.75, 6.43, 1.1], [5.61, 9.34, 2.69], [8.19, 3.31, 0.37], [4.16, 2.85, 8.7], [7.44, 3.81, 7.04]], "N": [[5.2, 0.65, 8.65], [3.53, 2.33, 3.26], [9.18, 7.88, 9.3], [10.12, 9.8, 2.33], [10.37, 10.55, 9.81], [2.52, 6.95, 5.98], [6.19, 3.3, 2.98], [3.7, 7.31, 9.36]], "O": [[0.76, 2.26, 2.48], [8.9, 4.55, 8.93], [9.95, 0.19, 4.97], [4.99, 7.66, 5.26], [4.48, 4.65, 0.77], [7.14, 7.49, 3.4], [4.68, 0.7, 1.16], [1.31, 5.68, 9.66], [7.72, 10.43, 9.95], [1.84, 3.67, 5.91], [10.54, 3.21, 10.33], [8.93, 9.97, 7.23], [2.42, 10.33, 2.22], [9.92, 3.49, 6.8], [8.74, 2.02, 8.56], [1.2, 8.25, 0.56], [3.76, 1.69, 6.52], [7.79, 9.93, 3.73], [1.03, 8.36, 8.28], [8.67, 1.31, 1.51], [0.08, 6.1, 7.21], [2.66, 10.47, 9.78], [6.21, 8.17, 8.43], [4.7, 0.29, 4.33], [6.03, 4.21, 8.84], [0.25, 8.4, 5.54], [6.74, 6.61, 10.4], [6.44, 1.58, 6.09], [3.65, 5.16, 7.74], [0.48, 5.34, 4.46], [1.59, 7.53, 3.04], [8.08, 7.5, 6.1], [1.32, 0.22, 7.06], [1.36, 2.29, 8.28], [3.97, 9.46, 7.06], [2.69, 2.38, 0.48], [4.61, 7.39, 2.07], [5.24, 3.91, 5.87], [5.66, 9.3, 0.07], [1.27, 4.65, 2.04], [9.52, 7.02, 3.49], [1.6, 1.37, 4.77], [2.44, 9.59, 4.72], [6.15, 2.29, 0.13], [9.53, 5.88, 1.04], [6.0, 6.17, 6.95], [8.02, 8.81, 1.18], [3.46, 5.01, 3.98], [7.83, 4.96, 4.83], [6.41, 9.7, 6.24], [9.09, 4.03, 2.63], [8.4, 2.06, 4.43]]}}, "density": {"method": "The volume that VASP's r²SCAN+rVV10 gave after the learned potential's quench.", "known_error": "It was 4% from the measured density (root mean square) in 45 oxide glasses and dense films.", "g_per_cm3": 6.08}, "thermal_conductivity": {"method": "Calculated by the harmonic theory of Allen and Feldman, in r²SCAN+rVV10 without spin, by our plane-wave PAW DFT code. That relaxed the cell's atoms again at its volume, to 0.003 eV/Å, and found its force constants by perturbation theory, at 500 eV and Γ. They were interpolated to 4×4×4 wavevectors, with the long-ranged forces of the Born charges. A mode's diffusivity sums its couplings to the others by the heat flux, and we gave that sum's delta function a Gaussian's standard deviation of 1.3 meV, which is four spacings of the lower half of the modes. The modes have Bose–Einstein statistics, and the structure is frozen at every temperature. Anharmonicity, the long free paths of sound waves, any electrons' heat and a film's interfaces are left out.", "known_error": "It usually reads low, and it failed its check on films. For about 55 bulk oxide glasses at room temperature, it gave a median 0.8 of the measured value, and 0.65 to 1.1 for eight in ten. About a quarter of those were measured as diffusivities, which we multiplied by our own heat capacities. For 19 oxide and nitride films the median was 0.8 too, but that range was 0.5 to 1.6, and it predicted the changes between one laboratory's films no better than assuming none. In–Zn and In–Ga–Zn oxides read 0.45 to 0.75, and no oxide of Hf or Zr could be checked. Other temperatures are nearly unchecked, and the cold values can be much lower still, as Si₃N₄'s was at 100 K.", "cautions": ["Some of these results are doubtful; see the notes after them."], "at_300_k_w_per_m_k": 0.896, "along_x_y_and_z_at_300_k_w_per_m_k": [0.843, 0.928, 0.915], "by_temperature_w_per_m_k": {"100 K": 0.374, "150 K": 0.557, "200 K": 0.704, "250 K": 0.814, "300 K": 0.896, "400 K": 1.0, "500 K": 1.06, "600 K": 1.1}, "notes_on_the_results": {"cautions": ["In this cell, the Bragg reflections are near or over our limit for a glass, so there may be some crystalline order."]}}, "dielectric_response": {"method": "Perturbation theory in r²SCAN+rVV10 by our DFT code, on a shifted 2×2×2 mesh, with the ions' part from the harmonic modes at Γ. One soft mode can dominate that part in a cell.", "known_error": "These weren't themselves checked against measurements. In 356 oxide cells both constants were a median 2% above those of a method in VASP, whose static constant erred by about 25% against measured oxides. That one was 1.6 to 1.8 times too high for five of nine films with much La or Zr, and only 0.4 to 0.6 of the four highest measured constants, those of Nb₂O₅, SrTa₂O₆, LaLuO₃ and a bismuth borate.", "electronic_dielectric_constant": 3.92, "static_dielectric_constant": 15.5, "mean_born_charges_e": {"Al": 2.86, "Hf": 4.5, "La": 4.19, "N": -2.71, "O": -2.23}}, "run_times": ["r²SCAN+rVV10 relaxation, perturbation theory with a field and Allen–Feldman sums in our DFT code (99 atoms): 528 s on 16 vCPUs (AMD EPYC)."]}